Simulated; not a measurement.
{"material": "Fm-3m NdSb(100) on P4₂/mnm TaO₂(100)", "family": "joints between two conductors", "design": {"substrate": "TaO2", "film": "NdSb", "fit": 1}, "method": "One abrupt interface between two stoichiometric slabs in vacuum, at 0 K, with the film strained to the substrate. Indices are on the axes of each space group's standard setting. Each crystal was relaxed beforehand in r²SCAN+rVV10 in VASP. The learned potential PET-MAD ranked its faces and endings, and with D3 chose the arrangement, and but for magnetic metals and some other magnets set the film's thinning and inner displacements and each slab's far face, which DFT holds as they are. r²SCAN+rVV10 in our DFT code (PAW, 480 eV, dipole correction) relaxed up to 6 Å on each side of the interface, and the same atoms of each slab alone, for up to three pairs of endings. The values are those of the pair with the highest work of separation less the cost of its two cuts, which is the potential's less what the bare slabs gain in DFT.", "check_against_measurements": {"summary": "The works were compared with published values for 30 pairs. The 6 pairs of solid elements, whose values rest on estimated surface energies, were 0.27 J/m² off (root mean square), but the 24 of a metal on a carbide, nitride or boride, mostly measured as liquid drops and then raised by 28% (the median by which the solid metals' calculated surface energies exceed their liquids' measured surface tensions), were 1.3 J/m² too high on average, and their differences hardly beat predicting none (1.15 against 1.26 J/m²). The work functions of 41 faces, nearly all of elements, were 0.31 eV off, and 0.11 eV too low on average. Works between other compounds, and the distance, are unchecked. About a fifth of the library was added after this comparison: most of its magnets, ordered alloys and semimetals, every crystal of over 24 atoms, and those with Pr, Nd or a noble gas.", "properties": {"work of separation": {"bar": "missed, with an error in a change of 1.18 J/m², against a bar of 0.45 and 1.44 for predicting no change", "least_change_taken_as_resolved": "1.45 J/m²"}, "contact potential": {"bar": "missed, with an error in a change of 0.41 eV, against a bar of 0.30 and 0.82 for predicting no change", "least_change_taken_as_resolved": "0.45 eV"}}}, "warnings": ["The 4f electrons of Nd are held in the core, as for a trivalent atom, by pslibrary's PAW files with an added f projector that was set by agreement with VASP.", "Nothing tests how far the two crystals would react in time, or whether this interface could be grown. Other faces, endings or oxygen contents can give very different values."], "caution": "Some of these results are doubtful; see the notes after them.", "substrate": {"formula": "TaO2", "space_group": "P4_2/mnm", "lattice_lengths_A": [4.948, 4.948, 2.853], "face": "(100)", "cells_in_the_ending": 1, "outer_planes_before_relaxing": "O, Ta at 1.1 Å, O at 2.1 Å, O at 2.5 Å", "on_the_relaxed_bare_face": "each element's outermost atom lies at a depth of 0.0 Å for O and 1.4 Å for Ta", "bare_work_function_eV": 4.42}, "film": {"formula": "NdSb", "space_group": "Fm-3m", "lattice_lengths_A": [6.386, 6.386, 6.386], "face": "(100)", "cells_in_the_ending": 1, "outer_planes_before_relaxing": "NdSb, NdSb at 3.2 Å", "on_the_relaxed_bare_face": "each element's outermost atom lies at a depth of 0.0 Å for Sb and 0.2 Å for Nd", "note": "The lattice lengths are the unstrained crystal's, and the bare levels the strained film's.", "bare_work_function_eV": 3.99}, "fit": "8 cells of NdSb(100) on 11 of TaO₂(100), with [03-1] along [01-3], in 155.3 Å² and 229 atoms; the film is strained by −0.8% and −4.0% in the plane and +0.5% along its normal", "values": {"work_of_separation_J_per_m2": 0.91, "shortest_distance_across_A": 2.28, "contact_potential_eV": -0.43}, "standard_errors": {}, "definitions": {"work_of_separation_J_per_m2": "The energy to part the interface into two relaxed slabs, with the film still strained.", "shortest_distance_across_A": "The shortest distance between an atom of the substrate and one of the film.", "contact_potential_eV": "The film's work function less the substrate's, on the bare faces that join."}, "search": ["the learned potential PET-MAD, with D3's dispersion, relaxed 32 placings, and has a work of separation of 0.88 J/m² for this one", "TaO₂ ends, before relaxing and in one cell of its face, in O, Ta at 1.1 Å, O at 2.1 Å, O at 2.5 Å", "NdSb ends, before relaxing and in one cell of its face, in NdSb, NdSb at 3.2 Å", "the potential has no spin, and was given La in place of Nd"], "other_endings": [], "bonding": "shortest distance across 2.28 Å (Nd–O, the film's atom first); contacts within 1.17 times their covalent radii and 0.7 Å of both atoms' shortest: Nd–O 6.4 per nm² at 2.28–2.52 Å, Sb–Ta 5.8 per nm² at 2.90–3.51 Å", "structure": {"cell_A": [[-8.56, -4.948, 0.0], [5.707, -14.844, 0.0], [0.0, 0.0, 38.4]], "symbols": "O Ta O O Ta O O Ta O O Ta O O Ta O O Ta O O Ta O O Ta O O Ta O O Ta O O Ta O O Ta O O Ta O O Ta O O Ta O O Ta O O Ta O O Ta O O Ta O O Ta O O Ta O O Ta O O Ta O O Ta O O Ta O O Ta O O Ta O O Ta O O Ta O O Ta O O Ta O O Ta O O Ta O O Ta O O Ta O O Ta O O Ta O O Ta O O Ta O O Ta O O Ta O O Ta O O Ta O O Ta O O Ta O O Ta O O Ta O O Ta O O Ta O O Ta O O Ta O O Ta O O Ta O O Ta O O Ta O Nd Sb Nd Sb Nd Sb Nd Sb Nd Sb Nd Sb Nd Sb Nd Sb Nd Sb Nd Sb Nd Sb Nd Sb Nd Sb Nd Sb Nd Sb Nd Sb Nd Sb Nd Sb Nd Sb Nd Sb Nd Sb Nd Sb Nd Sb Nd Sb Nd Sb Nd Sb Nd Sb Nd Sb Nd Sb Nd Sb Nd Sb Nd Sb", "substrate_atoms": 165, "positions_from_the_learned_potential_A": [[-4.28, -9.51, 7.18], [-5.7, -9.95, 8.42], [-4.28, -6.28, 9.11], [-5.71, -8.61, 9.77], [-4.28, -7.44, 10.79], [-5.71, -6.28, 11.76], [-4.28, -8.79, 12.21], [-5.71, -9.9, 13.26], [-4.26, -6.05, 14.26], [-5.74, -8.46, 14.74], [-4.16, -7.42, 15.74], [-5.73, -6.19, 16.42], [-4.24, -8.73, 17.26], [-5.56, -9.76, 18.36], [-4.61, -5.72, 18.85], [-4.28, -4.56, 7.18], [-5.7, -5.0, 8.42], [1.43, -16.18, 9.11], [-5.71, -3.67, 9.77], [-4.28, -2.49, 10.79], [-0.0, -16.18, 11.76], [-4.28, -3.85, 12.21], [-5.71, -4.95, 13.26], [1.42, -15.94, 14.29], [-5.64, -3.58, 14.6], [1.38, -17.29, 15.79], [-0.05, -16.08, 16.77], [-4.1, -3.73, 17.41], [-5.77, -4.71, 17.58], [1.43, -16.29, 18.93], [-1.42, -14.46, 7.18], [-2.85, -14.9, 8.42], [-1.42, -11.23, 9.11], [-2.86, -13.56, 9.77], [-1.43, -12.39, 10.79], [-2.86, -11.23, 11.76], [-1.43, -13.74, 12.21], [-2.85, -14.84, 13.26], [-1.43, -11.01, 14.27], [-2.85, -13.45, 14.84], [-1.27, -12.3, 15.76], [-2.82, -11.37, 16.7], [-1.28, -13.69, 17.22], [-2.8, -14.87, 17.7], [-1.94, -8.62, 19.16], [-1.42, -9.51, 7.18], [-2.85, -9.95, 8.42], [-1.42, -6.28, 9.11], [-2.86, -8.61, 9.77], [-1.43, -7.44, 10.79], [-2.86, -6.28, 11.76], [-1.43, -8.79, 12.21], [-2.85, -9.9, 13.26], [-1.44, -6.06, 14.25], [-2.92, -8.53, 14.64], [-1.53, -7.46, 15.72], [-2.82, -6.33, 16.9], [-1.38, -8.96, 16.92], [-2.88, -10.07, 18.2], [-1.13, -5.47, 19.01], [-1.42, -4.56, 7.18], [-2.85, -5.0, 8.42], [-1.42, -1.33, 9.11], [-2.86, -3.67, 9.77], [-1.43, -2.49, 10.79], [2.85, -16.18, 11.76], [-1.43, -3.85, 12.21], [-2.85, -4.95, 13.26], [-1.42, -1.1, 14.28], [-2.88, -3.53, 14.75], [-1.36, -2.44, 15.78], [2.87, -16.2, 16.75], [-1.64, -3.79, 17.27], [-2.89, -5.03, 18.43], [4.23, -13.62, 19.23], [1.43, -14.46, 7.18], [0.0, -14.9, 8.42], [1.43, -11.23, 9.11], [-0.0, -13.56, 9.77], [1.43, -12.39, 10.79], [-0.0, -11.23, 11.76], [1.42, -13.74, 12.21], [-0.0, -14.84, 13.26], [1.41, -10.98, 14.28], [0.0, -13.46, 14.7], [1.4, -12.31, 15.79], [-0.04, -11.22, 16.89], [1.5, -13.7, 17.25], [0.21, -14.83, 18.28], [1.32, -10.73, 19.13], [1.43, -9.51, 7.18], [0.0, -9.95, 8.42], [1.43, -6.28, 9.11], [-0.0, -8.61, 9.77], [1.43, -7.44, 10.79], [-0.0, -6.28, 11.76], [1.42, -8.79, 12.21], [0.0, -9.9, 13.26], [1.44, -6.07, 14.27], [0.04, -8.46, 14.66], [1.53, -7.45, 15.78], [-0.02, -6.27, 16.57], [1.41, -8.76, 17.36], [-0.27, -9.65, 18.47], [1.24, -5.32, 19.02], [1.43, -4.56, 7.18], [0.0, -5.0, 8.42], [-7.13, -6.28, 9.11], [-0.0, -3.67, 9.77], [-7.13, -7.44, 10.79], [-0.0, -1.33, 11.76], [1.42, -3.85, 12.21], [0.0, -4.95, 13.26], [-7.16, -6.06, 14.24], [-0.03, -3.58, 14.62], [-7.29, -7.4, 15.72], [-0.04, -1.26, 16.81], [-6.88, -8.54, 17.32], [0.05, -4.69, 17.61], [-6.99, -5.45, 18.88], [-7.13, -4.56, 7.18], [0.0, -0.05, 8.42], [-1.42, -16.18, 9.11], [-2.86, -18.51, 9.77], [-1.43, -17.34, 10.79], [-2.86, -16.18, 11.76], [-1.43, -18.69, 12.21], [0.0, 0.0, 13.26], [-1.41, -15.96, 14.22], [-2.83, -18.33, 14.69], [-1.26, -17.32, 15.67], [-2.86, -16.23, 16.41], [-1.69, -18.43, 17.29], [5.53, -14.71, 18.25], [-1.56, -15.22, 19.14], [4.28, -14.46, 7.18], [2.86, -14.9, 8.42], [4.28, -11.23, 9.11], [2.85, -13.56, 9.77], [4.28, -12.39, 10.79], [2.85, -11.23, 11.76], [4.28, -13.74, 12.21], [2.85, -14.84, 13.26], [-4.28, -15.98, 14.2], [2.75, -13.41, 14.6], [4.11, -12.42, 15.66], [2.87, -11.18, 16.74], [4.21, -13.87, 16.9], [2.87, -14.92, 18.34], [-4.11, -15.81, 18.7], [-4.28, -14.46, 7.18], [2.86, -9.95, 8.42], [-4.28, -11.23, 9.11], [2.85, -8.61, 9.77], [-4.28, -12.39, 10.79], [-5.71, -11.23, 11.76], [-4.28, -13.74, 12.21], [2.85, -9.9, 13.26], [-4.28, -11.02, 14.28], [2.86, -8.58, 14.74], [-4.42, -12.31, 15.76], [-5.77, -11.1, 16.75], [-4.31, -13.66, 17.36], [2.8, -9.98, 18.3], [-4.49, -11.27, 18.92], [-2.01, -11.46, 31.06], [-2.55, -8.36, 31.22], [-2.55, -8.37, 27.87], [-2.01, -11.46, 27.85], [-2.01, -11.44, 24.68], [-2.51, -8.36, 24.61], [-2.35, -8.31, 21.35], [-1.73, -11.5, 20.4], [-4.51, -15.17, 31.06], [-5.04, -12.07, 31.22], [-5.04, -12.08, 27.87], [-4.51, -15.17, 27.85], [-4.52, -15.15, 24.66], [-5.01, -12.04, 24.51], [-4.81, -11.98, 21.13], [-4.58, -15.04, 21.45], [1.56, -13.93, 31.06], [1.02, -10.84, 31.22], [1.02, -10.85, 27.87], [1.55, -13.94, 27.85], [1.53, -13.96, 24.64], [1.0, -10.85, 24.72], [1.07, -10.85, 21.59], [1.4, -13.86, 20.84], [-0.94, -17.64, 31.06], [-1.48, -14.55, 31.22], [-1.48, -14.56, 27.87], [-0.94, -17.65, 27.85], [-0.96, -17.67, 24.6], [-1.49, -14.54, 24.65], [-1.55, -14.61, 21.47], [-1.1, -17.72, 21.37], [-0.58, -1.56, 31.06], [4.59, -13.31, 31.22], [4.59, -13.32, 27.87], [-0.59, -1.57, 27.85], [-0.59, -1.58, 24.62], [4.54, -13.33, 24.67], [4.46, -13.31, 21.45], [-0.84, -1.73, 20.35], [-3.08, -5.27, 31.06], [-3.62, -2.18, 31.22], [-3.62, -2.19, 27.87], [-3.08, -5.28, 27.85], [-3.09, -5.26, 24.62], [-3.62, -2.16, 24.51], [1.86, -16.99, 21.14], [-3.07, -5.16, 21.45], [-5.58, -8.98, 31.06], [-6.11, -5.89, 31.22], [-6.11, -5.9, 27.87], [-5.58, -8.99, 27.85], [-5.56, -8.97, 24.55], [-6.14, -5.91, 24.52], [-6.1, -5.86, 20.98], [-5.43, -8.87, 21.19], [0.49, -7.75, 31.06], [-0.05, -4.65, 31.22], [-0.05, -4.66, 27.87], [0.48, -7.75, 27.85], [0.53, -7.74, 24.56], [-0.03, -4.65, 24.48], [0.03, -4.8, 21.12], [0.72, -7.89, 21.0]], "relaxed_positions_A": [[-4.28, -9.51, 7.18], [-5.7, -9.95, 8.42], [-4.28, -6.28, 9.11], [-5.71, -8.61, 9.77], [-4.28, -7.44, 10.79], [-5.71, -6.28, 11.76], [-4.28, -8.79, 12.21], [-5.71, -9.9, 13.26], [-4.26, -6.05, 14.29], [-5.71, -8.5, 14.71], [-4.2, -7.44, 15.74], [-5.75, -6.22, 16.51], [-4.22, -8.8, 17.29], [-5.58, -9.84, 18.35], [-4.67, -5.72, 18.89], [-4.28, -4.56, 7.18], [-5.7, -5.0, 8.42], [1.43, -16.18, 9.11], [-5.71, -3.67, 9.77], [-4.28, -2.49, 10.79], [-0.0, -16.18, 11.76], [-4.28, -3.85, 12.21], [-5.71, -4.95, 13.26], [1.42, -15.89, 14.34], [-5.58, -3.57, 14.56], [1.36, -17.31, 15.83], [-0.11, -16.08, 16.85], [-4.04, -3.74, 17.44], [-5.75, -4.66, 17.54], [1.38, -16.26, 19.01], [-1.42, -14.46, 7.18], [-2.85, -14.9, 8.42], [-1.42, -11.23, 9.11], [-2.86, -13.56, 9.77], [-1.43, -12.39, 10.79], [-2.86, -11.23, 11.76], [-1.43, -13.74, 12.21], [-2.85, -14.84, 13.26], [-1.43, -10.97, 14.31], [-2.83, -13.46, 14.82], [-1.29, -12.3, 15.77], [-2.81, -11.36, 16.78], [-1.32, -13.68, 17.27], [-2.76, -14.92, 17.79], [-1.86, -8.73, 19.23], [-1.42, -9.51, 7.18], [-2.85, -9.95, 8.42], [-1.42, -6.28, 9.11], [-2.86, -8.61, 9.77], [-1.43, -7.44, 10.79], [-2.86, -6.28, 11.76], [-1.43, -8.79, 12.21], [-2.85, -9.9, 13.26], [-1.44, -6.06, 14.25], [-2.93, -8.54, 14.65], [-1.56, -7.47, 15.72], [-2.84, -6.37, 16.96], [-1.4, -8.96, 16.95], [-2.89, -10.09, 18.28], [-1.12, -5.44, 19.05], [-1.42, -4.56, 7.18], [-2.85, -5.0, 8.42], [-1.42, -1.33, 9.11], [-2.86, -3.67, 9.77], [-1.43, -2.49, 10.79], [2.85, -16.18, 11.76], [-1.43, -3.85, 12.21], [-2.85, -4.95, 13.26], [-1.42, -1.06, 14.32], [-2.88, -3.54, 14.75], [-1.33, -2.48, 15.82], [2.89, -16.2, 16.83], [-1.68, -3.85, 17.29], [-2.9, -5.09, 18.44], [4.3, -13.66, 19.24], [1.43, -14.46, 7.18], [0.0, -14.9, 8.42], [1.43, -11.23, 9.11], [-0.0, -13.56, 9.77], [1.43, -12.39, 10.79], [-0.0, -11.23, 11.76], [1.42, -13.74, 12.21], [0.0, -14.84, 13.26], [1.42, -10.97, 14.29], [-0.01, -13.47, 14.72], [1.35, -12.32, 15.79], [-0.02, -11.22, 16.94], [1.51, -13.73, 17.29], [0.24, -14.84, 18.36], [1.38, -10.68, 19.14], [1.43, -9.51, 7.18], [0.0, -9.95, 8.42], [1.43, -6.28, 9.11], [-0.0, -8.61, 9.77], [1.43, -7.44, 10.79], [-0.0, -6.28, 11.76], [1.42, -8.79, 12.21], [0.0, -9.9, 13.26], [1.43, -6.06, 14.28], [0.03, -8.48, 14.67], [1.54, -7.45, 15.73], [-0.02, -6.3, 16.59], [1.39, -8.77, 17.35], [-0.24, -9.68, 18.41], [1.23, -5.21, 19.08], [1.43, -4.56, 7.18], [0.0, -5.0, 8.42], [-7.13, -6.28, 9.11], [-0.0, -3.67, 9.77], [-7.13, -7.44, 10.79], [-0.0, -1.33, 11.76], [1.42, -3.85, 12.21], [0.0, -4.95, 13.26], [-7.16, -6.03, 14.27], [-0.05, -3.59, 14.57], [-7.31, -7.44, 15.73], [-0.02, -1.38, 16.95], [-6.83, -8.67, 17.21], [0.04, -4.7, 17.57], [-6.95, -4.69, 19.07], [-7.13, -4.56, 7.18], [0.0, -0.05, 8.42], [-1.42, -16.18, 9.11], [-2.86, -18.51, 9.77], [-1.43, -17.34, 10.79], [-2.86, -16.18, 11.76], [-1.43, -18.69, 12.21], [0.0, 0.0, 13.26], [-1.41, -15.97, 14.2], [-2.91, -18.29, 14.58], [-1.22, -17.32, 15.66], [-2.84, -16.31, 16.53], [-1.75, -18.79, 16.84], [5.55, -14.69, 18.18], [-1.56, -15.24, 19.24], [4.28, -14.46, 7.18], [2.86, -14.9, 8.42], [4.28, -11.23, 9.11], [2.85, -13.56, 9.77], [4.28, -12.39, 10.79], [2.85, -11.23, 11.76], [4.28, -13.74, 12.21], [2.85, -14.84, 13.26], [-4.28, -15.95, 14.24], [2.74, -13.41, 14.61], [4.15, -12.47, 15.6], [2.89, -11.24, 16.7], [4.2, -13.9, 16.9], [2.89, -14.93, 18.34], [-4.16, -15.76, 18.79], [-4.28, -14.46, 7.18], [2.86, -9.95, 8.42], [-4.28, -11.23, 9.11], [2.85, -8.61, 9.77], [-4.28, -12.39, 10.79], [-5.71, -11.23, 11.76], [-4.28, -13.74, 12.21], [2.85, -9.9, 13.26], [-4.27, -11.0, 14.3], [2.9, -8.59, 14.73], [-4.39, -12.32, 15.75], [-5.78, -11.17, 16.82], [-4.26, -13.7, 17.33], [2.82, -10.0, 18.14], [-4.48, -11.29, 19.0], [-1.95, -11.38, 30.95], [-2.48, -8.28, 31.11], [-2.48, -8.29, 27.76], [-1.95, -11.38, 27.75], [-1.94, -11.37, 24.62], [-2.46, -8.29, 24.58], [-2.28, -8.23, 21.42], [-1.7, -11.46, 20.63], [-4.44, -15.09, 30.95], [-4.98, -11.99, 31.11], [-4.98, -12.0, 27.76], [-4.45, -15.09, 27.75], [-4.45, -15.07, 24.65], [-4.95, -11.96, 24.52], [-4.76, -11.94, 21.26], [-4.46, -15.0, 21.53], [1.62, -13.85, 30.95], [1.08, -10.76, 31.11], [1.08, -10.77, 27.76], [1.62, -13.86, 27.75], [1.6, -13.88, 24.56], [1.08, -10.78, 24.64], [1.18, -10.75, 21.55], [1.49, -13.82, 20.98], [-0.88, -17.56, 30.95], [-1.41, -14.47, 31.11], [-1.41, -14.48, 27.76], [-0.88, -17.57, 27.75], [-0.89, -17.6, 24.62], [-1.42, -14.45, 24.64], [-1.46, -14.53, 21.54], [-1.01, -17.58, 21.53], [-0.52, -1.48, 30.95], [4.65, -13.23, 31.11], [4.65, -13.24, 27.76], [-0.52, -1.49, 27.75], [-0.53, -1.5, 24.6], [4.62, -13.27, 24.6], [4.55, -13.2, 21.45], [-0.75, -1.7, 20.33], [-3.02, -5.19, 30.95], [-3.55, -2.1, 31.11], [-3.55, -2.11, 27.76], [-3.02, -5.2, 27.75], [-3.02, -5.18, 24.58], [-3.55, -2.1, 24.5], [1.96, -16.94, 21.24], [-3.03, -5.13, 21.43], [-5.52, -8.9, 30.95], [-6.05, -5.81, 31.11], [-6.05, -5.82, 27.76], [-5.52, -8.91, 27.75], [-5.51, -8.89, 24.48], [-6.08, -5.84, 24.44], [-6.07, -5.74, 21.0], [-5.35, -8.8, 21.14], [0.55, -7.67, 30.95], [0.01, -4.57, 31.11], [0.01, -4.58, 27.76], [0.55, -7.67, 27.75], [0.58, -7.66, 24.53], [0.03, -4.58, 24.44], [0.07, -4.72, 21.11], [0.76, -7.76, 21.18]], "largest_force_eV_per_A": 0.134}, "notes_on_the_results": {"warnings": ["NdSb has few states at its Fermi level, which its faces, strain or doping can therefore move, and it's calculated without spin–orbit coupling.", "The joined cell has rearranged, moving an atom of O in TaO₂ by 2.3 Å, and another search could end elsewhere.", "Alone, the slab of TaO₂ has rearranged, moving an atom of O by 1.4 Å. Its bare levels are that slab's, and the work is measured against it."]}, "run_times": ["structure search with the learned potential PET-MAD and D3 (229 atoms): 537 s on 16 vCPUs (AMD EPYC).", "r²SCAN+rVV10 relaxation of a slab in our DFT code, 4 runs (64 to 229 atoms): 44 to 2,788 s each on 16 vCPUs (AMD EPYC).", "r²SCAN+rVV10 single point of a slab in our DFT code, 2 runs (165 to 229 atoms): 152 to 701 s each on 60 vCPUs (Intel Xeon).", "r²SCAN+rVV10 single point of a slab in our DFT code (64 atoms): 33 s on 16 vCPUs (AMD EPYC)."]}